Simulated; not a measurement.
{"formula": "Gd2SiO4(CO3)", "space_group": "P-1", "property": "refractive index and optical absorption", "method": {"name": "r²SCAN by independent particles, moved to HSE06's gap, without excitons, local fields, phonons or spin–orbit coupling", "program": "dft", "known_error": "We have no test on magnets, and in our tests on 54 other crystals with direct gaps over 1.2 eV, it missed the refractive index measured below the gap by 3% on average."}, "notes": ["In a magnet one shift for all transitions is crude, and those within an ion's own shell, which colour many such crystals, are missing. r²SCAN misplaces the f levels of Gd, so the transitions from or to them are unreliable.", "The onsets share the error of HSE06's gap. In our tests on 19 crystals other than halides to which it gave over 6 eV, HSE06 missed the measured gap, mostly an edge of absorption, by 0.65 eV on average, and was usually too narrow.", "The remaining notes are on the crystal's structure and ground state.", "The gap in r²SCAN is typically 20 to 30% too narrow, by our tests.", "r²SCAN can choose the wrong magnetic order, or give one to a crystal that really has none."], "values": {"refractive_index_at_long_wavelengths": 1.77, "electronic_permittivity": 3.13, "refractive_index_at_589_nm": 1.78, "refractive_index_at_589_nm_by_polarisation": {"at 17° from c": 1.73, "at 38° from b": 1.8, "at 48° from a": 1.81}, "birefringence_at_long_wavelengths": 0.076, "birefringence_at_589_nm": 0.079, "abbe_number": 72, "onset_of_direct_absorption_at_1_per_μm_eV": 6.9, "onset_above_band_gap_eV": 0.13, "onset_of_direct_absorption_at_10_per_μm_eV": 7.53, "direct_absorption_at_589_nm_per_μm": 0, "efficiency_of_an_ideal_solar_cell_0.5_μm_thick_by_direct_absorption_percent": 0.0}, "structure": {"cell": {"a": 6.538, "b": 6.629, "c": 6.749, "alpha": 95.47, "beta": 116.58, "gamma": 92.09}, "sites": [["Gd", "2i", 0.2382, 0.3371, 0.3061], ["Gd", "2i", 0.249, 0.0878, 0.7965], ["Si", "2i", 0.2391, 0.8444, 0.2619], ["C", "2i", 0.3076, 0.591, 0.7669], ["O", "2i", 0.0129, 0.254, 0.9291], ["O", "2i", 0.1607, 0.7182, 0.7512], ["O", "2i", 0.1675, 0.0168, 0.4096], ["O", "2i", 0.236, 0.4082, 0.6646], ["O", "2i", 0.3792, 0.6736, 0.4118], ["O", "2i", 0.3814, 0.9685, 0.1592], ["O", "2i", 0.4772, 0.3555, 0.1211]], "relaxed_in": "r²SCAN", "starting_structure": "a guess, made by putting other elements into another crystal's structure, and relaxing or resizing it with learned potentials"}, "ground_state": {"method": "r²SCAN", "program": "dft", "energy_above_hull_meV_per_atom": 0, "magnetic_order": "antiferromagnetic"}, "notes_on_the_results": {"notes": ["Every transition is moved up by 2.30 eV, which makes the least direct gap 6.81 eV, as in HSE06. The band gap in HSE06 is 6.77 eV, and without phonons nothing is absorbed between the two.", "The transition across r²SCAN's least direct gap, at Γ, is forbidden or nearly so: its Kane energy 2|p|²/m is under 0.01 eV. The first transition at that point whose mean Kane energy is 1 eV or more lies 2.24 eV higher.", "The polarisations' onsets lie close together: their spread, from where one reaches 1 per μm to where all do, is 0.07 eV.", "Up to 14 eV, the mean ε₂, smoothed by 0.1 eV, has a peak of 4.2 at 12.4 eV."]}, "run_times": {"this_property": ["HSE06 single point with band energies (22 atoms, 3×3×3 k-mesh, bands at 7 k-points, spin-polarised): 66 s on 16 vCPUs (Intel Xeon).", "r²SCAN single point with independent-particle optics (22 atoms, 168 k-points, 194 bands, k·p interpolation between the k-points, spin-polarised): 6.2 min on 16 vCPUs (Intel Xeon).", "r²SCAN single point with independent-particle optics (22 atoms, 168 k-points, 1 k-point for the optics, 87 empty bands, spin-polarised): 5.0 min on 16 vCPUs (Intel Xeon).", "Together these used 3.3 vCPU-hours."]}}